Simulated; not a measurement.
{"film": "amorphous Ga–Zn oxide (Ga:Zn = 5:1)", "defect": "an oxygen vacancy", "method": "Plane-wave PAW DFT in VASP 6.6.1, with the potentials In_d, Ga_d_GW, Zn, O and H, at 450 eV, in a periodic amorphous cell of about 72 metal atoms, made self-consistent at the one k-point (¼, ¼, ¼). Each run begins with a rough one in PBEsol, which in a charged cell gives a BRMIX warning, as it starts from neutral atoms. Every run is a single point at a structure that r²SCAN relaxed in our DFT code, in a cell that a learned potential had quenched. A defect's structure is a minimum from a search about one site. It needn't be the lowest there, nor its charge the stable one. The cell has one defect for about 100 O, and a uniform background cancels any charge. Its O are matched to the perfect film's by the least movement, which also names any vacant site, and a distance from the defect is from the nearest of that site and its H. The O K edge is the absorption of X-rays by one O's 1s electron, in the dipole approximation, as the mean of three polarisations. The cell is made self-consistent, without spin, with a whole 1s electron or half of one taken from that O and from the cell, in the meta-GGA r²SCAN or LAK. With that density held, the empty levels are found at four special k-points. A line's energy is its level, plus the cost in total energy of the whole hole in the same functional, plus one constant for each method, which puts crystalline ZnO's highest peak at 537.6 eV, the median of seven published spectra, which span 1.1 eV. Lines are Gaussians, 1 eV wide at half height, and there are no vibrations or excitations of a second electron. Everything is for 528 to 548 eV. The edge is where the cross-section first reaches 0.25 Mb, the mean energy is weighted by it, and a peak is a maximum that stands out by 3% of the highest. An initial-state shift is the depth of r²SCAN's 1s level with no hole, less the mean in the perfect cell. For that, the levels of the half of the atoms that lie furthest from the defect are aligned with the perfect cell's. The O is the hydroxyl's, or at a vacancy the one within 4 Å whose level the vacancy changes most, up or down. It's compared with the O at the same site of the perfect film. A film's spectrum would be the mean over all its O. The initial-state shifts aren't corrected for the charged defect's periodic images or background. In, Ga and Zn count as bonded to O within 2.65, 2.35 and 2.5 Å, and to H within 2.45, 2.2 and 2.25, and H to O within 1.3.", "film's_making": "The film is modelled by 8 cubic, periodic and stoichiometric cells of 174 atoms, with no surface and no hydrogen of their own. A learned potential cooled each from a melt, at 10 K/ps from 1,900 to 700 K, at no pressure. r²SCAN relaxed the cells to zero pressure, though a cube keeps a shear stress of about 1 GPa, and aged them: it put a vacancy (neutral, and +2) or a proton at each O, or a hydride beside each metal atom, relaxed, undid that and relaxed again, and kept any form that was over 0.04 eV lower with no O–O or metal–metal bond. A wider search can still find lower ones. A sputtered or ALD film isn't made so, and its structure may differ.", "known_errors": "At three sites in r²SCAN with a whole hole, a 3×3×3 mesh in place of the four k-points changed the cross-section by 1% on average, and moved the edge and peaks by at most 0.1 eV, though a faint peak can come or go. No larger cell was tried, and no second code has repeated a spectrum.", "lab_check": "Six measured peaks of crystalline β-Ga₂O₃, In₂O₃ and Mg(OH)₂ were compared with our nearest ones. On the scale that we had fixed beforehand, from the highest peaks of ZnO and MgO, r²SCAN's with a whole hole were 1.0 eV off on average, or 30% of the peaks' spacing, which misses our bar of 15%. That matched different peaks of MgO, so after seeing the spectra we set the scale here on ZnO alone. On it the miss is 0.5 eV (15%) with a whole hole in either functional, which is no fresh test. Half a hole does as well on the oxides, but gives no separate first peak in the hydroxide. The heights weren't checked, and we found no measured spectrum of a film like these or of a defect.", "series": "O K edges: oxygen vacancies in amorphous Ga–Zn oxide (Ga:Zn = 5:1)", "cell": {"name": "cell 5, site 85", "atoms_with_no_defect": "Ga60 Zn12 O102", "side_Å": 12.83, "film's_density_g/cm³": 5.2}, "charge": "+2", "metals_about_the_vacant_site_in_the_perfect_film": "Ga3", "atoms_within_4_Å_of_the_defect_or_described_below,_by_their_numbers_in_this_cell,_xyz_in_Å": "the vacant site: 0.00 0.00 0.00; Ga 32: 1.34 1.20 -0.24; O 76: 1.62 -0.35 0.82; Ga 21: 0.17 -0.83 1.73; O 81: -1.17 0.40 1.65; O 152: 1.65 0.02 -1.80; O 105: 0.37 2.39 0.96; Ga 10: -2.44 0.89 0.34; O 116: -1.69 1.18 -1.66; O 84: -0.55 -2.42 1.15; O 143: -2.99 -0.85 -0.04; O 94: 0.86 2.65 -1.44; Ga 39: 1.28 -1.75 -2.34; Ga 53: -1.65 -0.24 -2.83; O 72: -0.51 -1.75 -2.82; Ga 7: -2.44 -2.26 1.02; O 135: 1.87 -2.82 -0.98; O 141: 3.03 1.72 0.73; Ga 48: 0.77 -3.47 0.33; Ga 50: -0.56 3.51 -0.33; O 170: -2.25 2.79 0.55; O 83: 0.21 -0.67 3.62; Ga 29: 3.50 0.15 1.57; Ga 16: -1.59 0.26 3.58; Ga 59: -0.11 2.86 2.69", "about_this_form": ["The film doesn't go back once this defect is undone, so its changes include a lasting rearrangement."], "O": "atom 83", "is": "the most changed O within 4 Å", "neighbours_(and_how_many_O_each_metal_has)": "Ga at 1.89 Å (4 O), Ga at 1.90 Å (4 O), Ga at 2.02 Å (5 O), Ga at 2.05 Å (5 O)", "from_the_defect_Å": 3.69, "in_the_perfect_film": "Ga at 1.85 Å (4 O), Ga at 1.91 Å (5 O), Ga at 1.95 Å (5 O)", "moved_from_there_Å": 0.79, "initial-state_shift_in_r²SCAN_eV": 0.98, "of_which_the_change_from_the_perfect_film_eV": 0.78, "absorption_in_the_perfect_film": {"cross-section_in_Mb_at_every_0.5_eV_from_528_eV": {"r²SCAN, whole hole": "0.00 0.00 0.00 0.00 0.00 0.00 0.00 0.01 0.05 0.13 0.29 0.62 1.01 1.37 1.50 1.26 1.02 0.91 0.82 0.68 0.52 0.41 0.37 0.35 0.37 0.40 0.43 0.48 0.56 0.64 0.61 0.49 0.45 0.50 0.48 0.43 0.41 0.41 0.42 0.45 0.45", "r²SCAN, half a hole": "0.00 0.00 0.00 0.00 0.00 0.00 0.00 0.02 0.06 0.14 0.27 0.44 0.62 0.93 1.33 1.40 1.29 1.29 1.23 0.99 0.73 0.59 0.52 0.49 0.48 0.48 0.49 0.53 0.64 0.74 0.68 0.54 0.54 0.59 0.58 0.55 0.50 0.47 0.50 0.53 0.51", "LAK, whole hole": "0.00 0.00 0.00 0.00 0.00 0.00 0.00 0.02 0.07 0.14 0.32 0.65 1.03 1.37 1.44 1.18 0.97 0.88 0.81 0.66 0.48 0.38 0.34 0.33 0.35 0.38 0.41 0.45 0.51 0.60 0.59 0.49 0.46 0.50 0.49 0.44 0.42 0.41 0.42 0.44 0.43"}, "peaks_in_eV_(and_Mb)": {"r²SCAN, whole hole": "534.9 (1.51), 542.6 (0.65), 544.6 (0.50)", "r²SCAN, half a hole": "535.3 (1.42), 542.6 (0.75), 544.6 (0.59)", "LAK, whole hole": "534.8 (1.46), 542.7 (0.61), 544.6 (0.51)"}, "edge_eV": {"r²SCAN, whole hole": 532.9, "r²SCAN, half a hole": 532.93, "LAK, whole hole": 532.85}, "mean_energy_eV": {"r²SCAN, whole hole": 539.05, "r²SCAN, half a hole": 539.43, "LAK, whole hole": 539.04}}, "absorption_with_the_defect": {"cross-section_in_Mb_at_every_0.5_eV_from_528_eV": {"r²SCAN, whole hole": "0.00 0.00 0.00 0.00 0.00 0.00 0.00 0.00 0.00 0.02 0.07 0.22 0.52 0.89 1.25 1.40 1.45 1.35 1.04 0.91 0.97 0.85 0.64 0.60 0.63 0.63 0.57 0.51 0.47 0.42 0.37 0.34 0.33 0.30 0.30 0.30 0.31 0.34 0.36 0.36 0.38", "r²SCAN, half a hole": "0.00 0.00 0.00 0.00 0.00 0.00 0.00 0.00 0.01 0.04 0.10 0.22 0.37 0.56 0.82 1.11 1.46 1.60 1.30 1.14 1.19 1.06 0.92 0.87 0.87 0.87 0.80 0.70 0.61 0.55 0.50 0.45 0.40 0.35 0.33 0.33 0.38 0.42 0.40 0.40 0.44", "LAK, whole hole": "0.00 0.00 0.00 0.00 0.00 0.00 0.00 0.00 0.01 0.03 0.08 0.24 0.51 0.87 1.23 1.36 1.39 1.29 1.00 0.89 0.93 0.79 0.60 0.56 0.60 0.60 0.55 0.50 0.45 0.40 0.37 0.34 0.31 0.30 0.29 0.30 0.32 0.35 0.35 0.34 0.37"}, "peaks_in_eV_(and_Mb)": {"r²SCAN, whole hole": "536.0 (1.45), 538.0 (0.97), 540.1 (0.64)", "r²SCAN, half a hole": "536.4 (1.61)", "LAK, whole hole": "536.0 (1.39), 537.9 (0.93), 540.3 (0.60)"}, "edge_eV": {"r²SCAN, whole hole": 533.57, "r²SCAN, half a hole": 533.62, "LAK, whole hole": 533.53}, "mean_energy_eV": {"r²SCAN, whole hole": 538.94, "r²SCAN, half a hole": 539.39, "LAK, whole hole": 538.93}}, "change_from_the_perfect_film_eV": {"edge": {"r²SCAN, whole hole": 0.66, "r²SCAN, half a hole": 0.69, "LAK, whole hole": 0.67}, "mean energy": {"r²SCAN, whole hole": -0.11, "r²SCAN, half a hole": -0.04, "LAK, whole hole": -0.11}}, "run_times": ["r²SCAN ground state, with core levels and field gradients, in VASP, 2 runs (173 to 174 atoms): 496 to 687 s each on 16 vCPUs (AMD EPYC, Intel Xeon).", "r²SCAN single point with a core hole, and its absorption at that density, in VASP, 2 runs (173 to 174 atoms): 1,907 to 2,357 s each on 16 vCPUs (AMD EPYC, Intel Xeon).", "r²SCAN single point with half a core hole, and its absorption at that density, in VASP, 2 runs (173 to 174 atoms): 2,160 to 2,628 s each on 16 vCPUs (AMD EPYC, Intel Xeon).", "LAK single point with a core hole, and its absorption at that density, in VASP, 2 runs (173 to 174 atoms): 1,485 to 1,739 s each on 16 vCPUs (AMD EPYC).", "LAK ground state, with core levels and field gradients, in VASP, 2 runs (173 to 174 atoms): 611 to 1,628 s each on 16 vCPUs (Intel Xeon)."]}